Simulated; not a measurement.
{"formula": "C10H22Cl6Ga2Se2", "space_group": "P-1", "property": "refractive index and optical absorption", "method": {"name": "r²SCAN+rVV10 by independent particles, moved to HSE06's gap, without excitons, local fields, phonons or spin–orbit coupling", "program": "dft", "known_error": "In our tests on three crystals of molecules or rare-gas atoms the refractive index was 6 to 9% too high, partly because their relaxed cells are denser than the measured ones."}, "notes": ["The onsets rest on HSE06's gap, which is too narrow in such crystals, and leave out excitons, which lower a real edge and so take back much of that error, or reverse it. In our two tests, that gap lay 0.3 and 0.4 eV above the measured edge of absorption.", "Coordinates of k are in the reciprocal axes of the conventional cell.", "The remaining notes are on the crystal's structure and ground state.", "In a crystal of molecules, the gap in r²SCAN+rVV10 was typically 35 to 45% narrower than by G₀W₀ in our tests."], "values": {"refractive_index_at_long_wavelengths": 1.73, "electronic_permittivity": 2.98, "refractive_index_at_589_nm": 1.75, "refractive_index_at_589_nm_by_polarisation": {"at 19° from a": 1.71, "at 39° from b": 1.76, "at 15° from c": 1.79}, "birefringence_at_long_wavelengths": 0.075, "birefringence_at_589_nm": 0.081, "abbe_number": 39, "onset_of_direct_absorption_at_1_per_μm_eV": 5.59, "onset_above_band_gap_eV": 0.02, "onset_of_direct_absorption_at_10_per_μm_eV": 5.82, "direct_absorption_at_589_nm_per_μm": 0, "efficiency_of_an_ideal_solar_cell_0.5_μm_thick_by_direct_absorption_percent": 0.0}, "structure": {"cell": {"a": 6.145, "b": 7.131, "c": 12.81, "alpha": 86, "beta": 85.42, "gamma": 66.68}, "sites": [["Ga", "2i", 0.2478, 0.4724, 0.1949], ["C", "2i", 0.3087, 0.951, 0.35], ["C", "2i", 0.3065, 0.7907, 0.5315], ["C", "2i", 0.4574, 0.8005, 0.4329], ["C", "2i", 0.4603, 0.9687, 0.2535], ["C", "2i", 0.4875, 0.0961, 0.0257], ["H", "2i", 0.173, 0.8998, 0.3281], ["H", "2i", 0.1738, 0.732, 0.5154], ["H", "2i", 0.212, 0.9423, 0.5633], ["H", "2i", 0.2147, 0.1012, 0.3833], ["H", "2i", 0.3489, 0.9136, 0.9426], ["H", "2i", 0.4156, 0.6906, 0.5921], ["H", "2i", 0.3997, 0.1549, 0.5481], ["H", "2i", 0.4145, 0.9635, 0.7319], ["H", "2i", 0.4183, 0.2325, 0.9743], ["H", "2i", 0.4443, 0.1776, 0.783], ["H", "2i", 0.4556, 0.3509, 0.5996], ["Se", "2i", 0.2501, 0.1439, 0.1452], ["Cl", "2i", 0.0569, 0.7115, 0.0821], ["Cl", "2i", 0.0802, 0.5254, 0.3507], ["Cl", "2i", 0.381, 0.5687, 0.814]], "relaxed_in": "r²SCAN+rVV10", "starting_structure": "a measured one from the Crystallography Open Database"}, "ground_state": {"method": "r²SCAN+rVV10", "program": "dft", "energy_above_hull_meV_per_atom": 22, "magnetic_order": "none"}, "notes_on_the_results": {"notes": ["Every transition is moved up by 0.85 eV, which makes the least direct gap 5.59 eV, as in HSE06. That is also its band gap, to within 0.02 eV.", "The transition across r²SCAN+rVV10's least direct gap, at a point near k = (0.13, 0, −0.08), is weak: its Kane energy 2|p|²/m is 0.94 eV, as a mean over polarisations. The first transition at that point whose mean Kane energy is 1 eV or more lies 0.42 eV higher.", "Some polarisation reaches 1 per μm at 5.59 eV, and at 5.97 eV all of them do, a spread of 0.39 eV. The first polarisation lies at 25° from b and the last at 37° from a, 80° apart.", "Up to 13 eV, the mean ε₂, smoothed by 0.1 eV, has peaks of 1.9 at 6.2 eV, 3.2 at 8.4 eV and 3.9 at 11.2 eV."]}, "run_times": {"this_property": ["HSE06 single point with band energies (42 atoms, 12 k-points, bands at 8 k-points): 34 s on 16 vCPUs (Intel Xeon).", "r²SCAN+rVV10 single point with independent-particle optics (42 atoms, 40 k-points, 20-point k-mesh for the optics, 196 bands, k·p interpolation between the k-points): 44 s on 16 vCPUs (Intel Xeon).", "r²SCAN+rVV10 single point with independent-particle optics (42 atoms, 40 k-points, 1 k-point for the optics, 75 empty bands): 30 s on 16 vCPUs (Intel Xeon).", "Together these used 29 vCPU-minutes."]}}